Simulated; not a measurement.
{"material": "amorphous Ge₃₀Sb₁₈Te₅₂", "nominal_atomic_percent": {"Ge": 30.0, "Sb": 18.0, "Te": 52.0}, "how_its_cells_were_made": "A learned potential (a NEP) cooled 6 melts of about 100 atoms (starting temperature 1200 K) at 0.7 to 2.1 K/ps, under 0.3 GPa, and another, PET-MAD, annealed them. VASP, in r²SCAN+rVV10 without spin, then relaxed each glass's atoms and volume at 0 K. The melts were cooled under a load, which was chosen to bring six trial glasses near their measured densities. So fast a quench leaves more disorder than a real glass has, and the composition may really crystallise or unmix.", "cell": "Number 6 of 6. One cell's values scatter about the glass's.", "atoms_in_the_cell": {"Ge": 30, "Sb": 18, "Te": 52}, "structure": {"method": "A learned potential's quench, last relaxed in r²SCAN+rVV10 by our DFT code.", "cubic_cell_side_angstrom": 14.86, "positions_angstrom": {"Ge": [[13.92, 2.76, 6.91], [11.27, 4.51, 14.74], [11.54, 7.32, 10.1], [14.7, 14.67, 1.62], [8.35, 8.99, 1.51], [12.31, 13.76, 13.42], [4.85, 10.26, 0.12], [1.66, 3.78, 9.87], [7.75, 6.21, 4.32], [13.53, 8.92, 10.56], [3.64, 0.14, 6.71], [6.65, 2.78, 5.44], [14.82, 5.32, 2.9], [5.19, 4.31, 11.78], [7.27, 9.26, 6.95], [6.78, 12.75, 6.94], [11.74, 10.12, 14.82], [8.83, 13.27, 10.49], [7.27, 4.66, 2.39], [5.34, 4.13, 14.24], [11.73, 7.08, 2.63], [0.33, 2.91, 2.84], [8.5, 2.55, 1.41], [1.14, 8.37, 10.13], [12.69, 11.27, 10.6], [5.07, 2.14, 7.27], [4.91, 13.3, 5.44], [8.42, 12.58, 14.64], [6.38, 12.98, 1.38], [9.17, 0.96, 13.02]], "Sb": [[5.85, 1.33, 9.72], [11.61, 14.68, 6.74], [1.08, 14.45, 5.93], [0.11, 8.5, 4.72], [12.53, 3.4, 10.27], [0.92, 11.31, 13.23], [11.88, 10.76, 5.89], [14.85, 3.85, 13.73], [8.54, 7.32, 8.39], [3.55, 8.22, 2.67], [2.81, 2.16, 1.67], [4.36, 6.79, 11.48], [8.05, 7.5, 12.77], [12.72, 1.8, 2.59], [3.7, 10.88, 5.86], [1.73, 12.06, 7.67], [4.81, 6.67, 8.63], [5.45, 14.76, 3.27]], "Te": [[10.31, 7.65, 14.51], [8.48, 4.54, 6.21], [2.04, 10.55, 3.49], [12.86, 5.41, 12.24], [1.15, 2.86, 5.34], [11.2, 12.04, 8.59], [5.83, 10.84, 8.53], [5.79, 7.76, 5.3], [8.44, 11.18, 5.59], [8.91, 3.54, 13.62], [14.29, 6.4, 0.66], [7.98, 0.85, 4.2], [10.71, 0.36, 11.02], [13.7, 12.39, 0.62], [13.98, 4.93, 8.39], [10.09, 14.68, 0.37], [9.5, 8.12, 3.94], [12.96, 9.69, 3.16], [1.6, 6.09, 11.6], [7.07, 14.42, 12.37], [2.71, 10.16, 11.15], [6.0, 10.55, 2.52], [5.9, 1.77, 0.26], [7.15, 3.9, 10.11], [14.79, 2.06, 11.35], [13.1, 6.01, 4.78], [13.78, 0.57, 8.42], [14.29, 9.96, 7.16], [10.82, 11.53, 12.62], [14.5, 13.02, 11.31], [6.37, 6.32, 0.53], [3.6, 13.87, 9.09], [2.26, 7.74, 7.82], [9.83, 11.23, 1.76], [1.47, 0.68, 14.52], [5.08, 3.99, 3.74], [2.79, 8.61, 14.82], [1.94, 14.02, 3.22], [9.31, 9.06, 10.56], [12.71, 2.15, 14.56], [11.16, 7.75, 7.42], [11.72, 2.53, 5.61], [3.52, 2.35, 11.47], [10.73, 4.16, 2.56], [6.8, 10.02, 13.2], [8.04, 14.7, 8.21], [2.95, 4.65, 0.28], [12.93, 13.2, 4.75], [2.21, 6.11, 4.0], [14.1, 9.02, 13.11], [3.62, 4.35, 7.46], [4.2, 12.74, 14.66]]}}, "density": {"method": "The volume that VASP's r²SCAN+rVV10 gave after the learned potential's quench.", "known_error": "It was about 4% under the measured density in 32 chalcogenide glasses and films.", "g_per_cm3": 5.57}, "thermal_conductivity": {"method": "Calculated by the harmonic theory of Allen and Feldman, in r²SCAN+rVV10 without spin, by our plane-wave PAW DFT code. That relaxed the cell's atoms again at its volume, to 0.003 eV/Å, and found its force constants by perturbation theory, at 300 eV and Γ. They were interpolated to 4×4×4 wavevectors, with the long-ranged forces of the Born charges. A mode's diffusivity sums its couplings to the others by the heat flux, and we gave that sum's delta function a Gaussian's standard deviation of 0.3 meV, which is four spacings of the lower half of the modes. The modes have Bose–Einstein statistics, and the structure is frozen at every temperature. Anharmonicity, the long free paths of sound waves, any electrons' heat and a film's interfaces are left out.", "known_error": "It usually reads low, and it failed its check on changes. For about 35 chalcogenide glasses and films at room temperature, it gave a median of about 0.75 of the measured value, and 0.6 to 1.15 for eight in ten. Most bulk selenides read about 0.7, as did Ge₂Sb₂Te₅, the best-measured film, while one laboratory's films and two Te-rich glasses mostly read high. It followed the changes among bulk Ge–Ga–Se glasses, but among like tellurides it did worse than assuming none. Other temperatures are unchecked, and many such glasses soften or crystallise below 600 K.", "at_300_k_w_per_m_k": 0.149, "along_x_y_and_z_at_300_k_w_per_m_k": [0.145, 0.154, 0.149], "by_temperature_w_per_m_k": {"100 K": 0.14, "150 K": 0.145, "200 K": 0.148, "250 K": 0.149, "300 K": 0.149, "400 K": 0.15, "500 K": 0.15, "600 K": 0.15}}, "dielectric_response": {"method": "Perturbation theory in r²SCAN+rVV10 by our DFT code, on one shifted k-point, with the ions' part from the harmonic modes at Γ. One soft mode can dominate that part in a cell.", "known_error": "These weren't checked against measurements, and defect levels in a quenched cell's gap can inflate them. In 99 chalcogenide cells the electronic constant was a median 6% above that of a method in VASP, and the static one 9%. In this cell, the program warned that the k-points may be too few for this response.", "electronic_dielectric_constant": 18.9, "static_dielectric_constant": 38.4, "mean_born_charges_e": {"Ge": 1.95, "Sb": 2.5, "Te": -1.99}}, "notes_on_the_results": {"remarks": ["5 of the 6 melts showed Bragg peaks at first, and ended amorphous only when cooled again, faster."]}, "run_times": ["r²SCAN+rVV10 relaxation, perturbation theory with a field and Allen–Feldman sums in our DFT code (100 atoms): 3,013 s on 16 vCPUs (AMD EPYC)."]}